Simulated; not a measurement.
{"formula": "C4H6CuN6Na2O4", "space_group": "P2/c", "property": "magnetic ground state among collinear orders", "method": {"name": "r²SCAN+rVV10", "program": "dft", "known_error": "On insulators without a U in our tests, it told rightly whether a magnet has a net moment or is an antiferromagnet in 124 of 135, missed measured ordered moments by 0.4 μB on average, and gave an order to 9 of 22 that really have none. Its competing phases and elements may have used one too. Put on one zero, their energies agreed within 0.13 meV per atom in nine of ten, but about one magnetic run in fifty ended in another state."}, "notes": ["The moments are spins alone, and a site's is that within a sphere whose radius is about 0.4 of its atom's shortest bond.", "A label such as O1 counts that element's sites, in the structure's order.", "r²SCAN makes azides too stable beside N₂. So an azide can seem stable though the real one would release energy by giving off N₂.", "r²SCAN binds monovalent Cu in oxides too weakly against divalent Cu and the metal, by about 0.1 eV for each Cu atom in our test against measurement. So it makes Cu₂O unstable against CuO and Cu, though the real one is stable.", "Without a U, the gap in r²SCAN+rVV10 of a compound with moments on an open d shell can be several times too narrow."], "caution": "Some of these results are doubtful; see the notes after them.", "values": {"magnetic_order": "antiferromagnetic", "kind_of_order_is_decided_in_this_method": true, "net_moment_μB_per_formula_unit": 0.0, "site_moments_μB": {"Cu": [0.58, -0.58], "O1": [0.04, -0.04], "N3": [0.03, -0.03]}, "list_of_orders": [{"order": "spins opposed in none of the Cu–Cu pairs at 5.87 Å, all at 6.29 Å and all at 7.78 Å", "energy_meV_per_magnetic_atom": -1.0}, {"order": "the ground state's order (spins opposed in all of the Cu–Cu pairs at 5.87 Å, all at 6.29 Å and none at 7.78 Å)", "energy_meV_per_magnetic_atom": -1.0}, {"order": "spins opposed in none of the Cu–Cu pairs at 5.87 Å, none at 6.29 Å and all at 7.78 Å", "energy_meV_per_magnetic_atom": -0.9}, {"order": "spins opposed in all of the Cu–Cu pairs at 5.87 Å, none at 6.29 Å and none at 7.78 Å", "energy_meV_per_magnetic_atom": -0.8}, {"order": "parallel spins", "energy_meV_per_magnetic_atom": 0}]}, "structure": {"cell": {"a": 6.624, "b": 7.781, "c": 11.137, "beta": 121.68}, "sites": [["Na", "4g", 0.2238, 0.1522, 0.1077], ["Cu", "2e", 0, 0.8813, 0.25], ["C", "4g", 0.3034, 0.1349, 0.4163], ["C", "4g", 0.4018, 0.2797, 0.5209], ["O", "4g", 0.1205, 0.0568, 0.4019], ["O", "4g", 0.3954, 0.0936, 0.3473], ["N", "4g", 0.0096, 0.2827, 0.6227], ["N", "4g", 0.1011, 0.4212, 0.6582], ["N", "4g", 0.1891, 0.4452, 0.1871], ["H", "4g", 0.2763, 0.3865, 0.4794], ["H", "4g", 0.4207, 0.2399, 0.6202], ["H", "4g", 0.4286, 0.323, 0.9615]], "relaxed_in": "r²SCAN+rVV10", "starting_structure": "a measured one from the Crystallography Open Database"}, "ground_state": {"method": "r²SCAN+rVV10", "program": "dft", "energy_above_hull_meV_per_atom": 264}, "notes_on_the_results": {"notes": ["By their coarse meshes of k-points, the list's energies can be several meV off.", "Spins are opposed in all of the Cu–Cu pairs at 5.87 Å and in all at 6.29 Å. The spins form alternating (001) layers, 4.7 Å apart.", "This is the lowest state found from 13 collinear starts. The list's distances and energies, per Cu, are from rougher runs with fewer k-points, on the structure relaxed from parallel spins. With the full k-points, and relaxed only where that promised a gain, this state lies 0.9 meV per Cu below parallel spins. Relaxing this order promised next to no gain, so its structure is the one to which the parallel start relaxed. The order that is lowest in the list has no final run to set against this one, so the pattern of the opposed spins is in doubt. The list leaves out further states, from −0.5 up."]}}